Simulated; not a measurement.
{"material": "amorphous SiO₂/largely crystalline HfO₂ with an oxide layer of Zr, at 10.9×10¹⁴ cations/cm²", "family": "thinner and thicker dipole layers between amorphous silica and largely crystalline hafnia", "design": {"dopant": "Zr", "codopant": null, "share": 50, "cations": 12}, "added_cations_1e14_per_cm2": {"Zr": 10.88}, "method": "Learned potentials made this structure. NEP89 quenched the two films, and PET-MAD relaxed them, and then, with every mass set to 25 u, melted the middle of the stack at 5000 K, held it at 3200 K for 4.5 ps, cooled it to 1400 K in 9 ps and then to 100 K, and relaxed it. r²SCAN at 500 eV (PAW, Γ point, dipole correction) then relaxed it for up to 12 steps, towards 0.12 eV/Å. Atoms tagged 0 stayed where the potentials put them, and those tagged 2 moved as one body. The undoped stacks' and crystalline oxides' values were calculated beforehand in the DFT code, with the same PAW files. A threshold shift is the vacuum step of a blank, which is the same stack with a layer of HfO₂, less this stack's. The blank's layer has as many cations as this one. What HSE06 adds to the blank is taken from a blank with eight. No cell was tested for whether bonds still join the silica to the hafnia.", "check_against_measurements": "At this dose the method failed its check. With La, Al and Y, mean shifts from the blank were 0.37 V off, where predicting no shift gives 0.29, though the three came out in the measured order. From the stack with no layer, which wasn't the check's zero, they were 0.20 V off. The measured values were interpolated or scaled from other doses, and the other elements and quantities are unchecked at this one. No measured shift was compared for Zr.", "limits": "There is no silicon channel, gate metal or fixed charge, and the layer was put at the interface by hand. The potentials have no explicit long-range electrostatics. PET-MAD's energies favour large dipoles more than r²SCAN's do, so it probably exaggerates differences between layers. The slab's free faces can set its gap. The melt's height is fixed by an assumed volume for each oxide, which the added thickness mostly repeats.", "note": "This is one small glass. Its step scatters from glass to glass by 0.6 to 1.2 V, depending on the layer, so only the mean of many is a prediction. A state's shares are as the DFT code divides it among the atoms, and another division would give other shares.", "zero_of_the_shifts": "The blank only adds HfO₂ to HfO₂, which should shift nothing, yet its vacuum step lies 0.41 ± 0.05 V from that of the stack with no layer, for an unknown cause. So the zero of these shifts is unsure by about that much, and those from the blank were mostly more negative than the measured ones. This layer's mean shift is negative from the blank and positive from the stack with no layer, so the calculation doesn't show which way it moves a threshold.", "threshold_shift_of_all_cells_V": {"mean": -0.118, "standard_error": 0.066, "cells": 128, "mean_from_the_stack_with_no_layer": 0.292}, "r2SCAN": {"vacuum_step_hafnia_less_silica_eV": -1.309, "slab_gap_eV": 4.142, "highest_filled_state_shares": {"Si": 0.0, "O": 0.96, "Hf": 0.02, "Zr": 0.02}, "lowest_empty_state_shares": {"Si": 0.0, "O": 0.4, "Hf": 0.46, "Zr": 0.14}, "threshold_shift_V": -0.144, "largest_force_left_eV_per_angstrom": 0.088, "dopants": {"Zr": {"effective_coordination_number": 5.29, "oxygen_bond_angstrom": 2.078, "share_of_its_oxygens_on_Si": 0.34, "share_of_its_oxygens_on_Hf": 0.57}}, "Si_O_Si_bridges": 41, "oxygens_on_one_Si": 14, "O_O_bonds": 0}, "structure_from_the_learned_potentials": {"cell_angstrom": [10.5, 10.5, 31.0], "elements": "Si O Si O O O O O O Si O O Si O O O Si O O O Si O O O Si O O O O O Si O Si Si Si Si Si Si O O O O O Si Si O O O Si O O Si O Si Si O O Si O Si O O O O Si O O O O O Si O O O O Hf O O O O Hf O O Hf O Hf Hf O O O O O Hf O Hf O Hf O Hf Hf Hf O Hf O Hf O Hf O Hf O O Hf O O Hf O Hf O O O O O O Hf Hf Hf Hf O O O O Hf O O O O O O O O O Hf O O O Zr O Zr O Zr O Zr Zr Zr O O Zr O Zr O O O Zr O O O O O O O O O O O Zr O O O Zr Zr", "tags": "110101100111101110000000111110101111000111001001001010011001101110010001122221121222121211112112111212122211222112112211121112211222222211112212111111111111111111111111111111111111", "positions_angstrom": [[8.722, 3.19, 13.992], [10.445, 5.71, 17.336], [9.562, 9.841, 6.659], [3.69, 5.834, 14.489], [8.583, 8.67, 6.051], [9.292, 10.391, 16.907], [0.605, 1.344, 11.973], [3.155, 3.699, 8.214], [9.185, 4.072, 5.954], [3.292, 2.439, 13.003], [1.885, 0.164, 9.937], [0.091, 10.467, 14.117], [7.885, 8.177, 9.834], [2.905, 9.26, 7.947], [4.377, 9.747, 10.131], [6.31, 3.007, 10.59], [2.893, 9.466, 9.55], [1.441, 1.63, 7.65], [7.373, 2.01, 6.134], [2.531, 6.176, 7.664], [7.741, 3.559, 6.585], [5.068, 5.57, 7.944], [2.299, 7.861, 5.724], [6.284, 1.317, 8.405], [0.622, 1.357, 13.587], [1.352, 2.788, 9.937], [8.236, 6.762, 10.652], [8.696, 4.479, 14.977], [5.141, 9.758, 12.771], [8.574, 0.166, 7.676], [5.346, 9.069, 11.25], [7.752, 3.458, 8.241], [2.138, 6.662, 10.818], [7.115, 2.418, 9.283], [7.501, 2.318, 11.553], [7.725, 10.417, 16.614], [7.122, 0.737, 7.149], [2.515, 6.272, 6.046], [0.587, 4.054, 7.67], [1.66, 0.429, 16.765], [7.514, 2.276, 14.636], [3.109, 5.616, 10.027], [2.121, 0.061, 5.746], [1.067, 1.28, 6.081], [2.432, 5.367, 13.55], [4.037, 5.784, 5.57], [10.129, 0.573, 5.746], [0.505, 6.463, 10.808], [3.575, 5.255, 8.498], [0.416, 9.106, 7.171], [8.307, 3.415, 12.447], [7.108, 8.424, 6.75], [9.661, 7.886, 12.692], [5.492, 5.781, 6.383], [1.964, 9.177, 6.621], [6.843, 9.115, 10.648], [2.336, 8.152, 10.29], [1.657, 3.068, 8.386], [7.347, 8.009, 8.309], [1.721, 1.485, 10.819], [9.451, 8.687, 10.09], [6.373, 9.893, 6.591], [2.544, 6.55, 12.409], [2.79, 3.96, 12.863], [9.701, 7.399, 11.132], [0.985, 2.749, 5.372], [1.237, 5.369, 5.498], [8.327, 1.814, 10.221], [6.233, 7.219, 6.117], [6.572, 4.59, 6.057], [0.334, 4.105, 6.069], [0.982, 5.384, 14.199], [3.807, 1.777, 18.164], [2.356, 7.993, 23.808], [0.593, 3.06, 25.623], [4.105, 6.879, 24.094], [5.85, 5.473, 23.609], [0.719, 6.678, 21.973], [3.751, 9.216, 17.764], [7.609, 0.253, 25.56], [7.851, 7.704, 20.031], [4.101, 3.064, 25.621], [0.599, 0.251, 25.566], [4.098, 1.628, 24.096], [3.988, 6.637, 21.945], [0.605, 6.876, 24.101], [9.223, 0.02, 21.372], [7.596, 3.062, 25.619], [0.556, 1.405, 22.002], [0.71, 4.127, 21.841], [4.045, 1.062, 21.85], [6.255, 5.383, 16.02], [9.347, 4.212, 25.196], [2.676, 8.851, 20.534], [5.713, 5.602, 21.462], [2.343, 0.216, 23.611], [2.212, 0.104, 21.45], [0.49, 9.406, 21.668], [6.714, 7.308, 16.567], [2.346, 4.211, 25.196], [5.955, 0.35, 21.345], [5.848, 2.744, 23.801], [0.759, 7.972, 20.249], [4.097, 5.503, 25.562], [0.594, 1.626, 24.094], [4.111, 8.312, 25.623], [9.611, 5.343, 21.648], [9.436, 9.042, 19.754], [5.85, 4.213, 25.19], [7.604, 8.312, 25.621], [5.855, 7.996, 23.799], [4.128, 7.929, 19.311], [7.641, 1.332, 21.972], [9.348, 5.472, 23.615], [4.238, 5.315, 16.503], [1.038, 8.726, 18.311], [9.358, 9.464, 25.192], [9.358, 7.994, 23.808], [5.842, 7.165, 20.147], [4.173, 4.128, 21.575], [2.288, 3.701, 19.941], [0.609, 8.309, 25.628], [7.623, 10.05, 14.992], [1.815, 4.861, 18.145], [2.449, 5.226, 21.486], [7.6, 1.628, 24.09], [5.857, 9.461, 25.191], [6.871, 9.266, 17.44], [5.722, 7.885, 14.919], [5.852, 0.219, 23.609], [7.596, 5.505, 25.568], [7.604, 6.879, 24.095], [4.101, 0.253, 25.564], [2.346, 2.74, 23.811], [9.353, 0.219, 23.604], [2.341, 5.468, 23.613], [3.95, 4.683, 18.411], [7.456, 9.369, 21.256], [2.502, 6.579, 16.93], [5.168, 9.619, 19.818], [0.599, 5.501, 25.573], [2.356, 9.462, 25.196], [9.071, 3.895, 20.431], [9.347, 2.746, 23.803], [6.15, 4.341, 20.038], [4.523, 3.212, 19.726], [4.626, 0.569, 15.829], [9.426, 8.915, 14.392], [2.178, 6.387, 19.728], [5.948, 0.638, 14.052], [7.818, 6.639, 18.258], [3.124, 1.889, 16.266], [8.977, 4.837, 18.591], [2.219, 8.573, 16.452], [3.142, 1.725, 11.576], [5.817, 1.542, 19.713], [0.297, 0.08, 18.262], [2.963, 8.759, 14.65], [4.313, 7.768, 13.636], [4.9, 7.588, 11.675], [10.184, 2.542, 14.129], [7.813, 3.584, 17.779], [0.442, 2.685, 20.33], [9.647, 6.505, 19.996], [4.994, 6.965, 17.604], [7.014, 1.08, 12.425], [4.84, 3.307, 16.215], [1.647, 0.961, 19.71], [2.18, 1.73, 14.076], [9.603, 1.141, 19.725], [6.854, 1.226, 17.002], [7.71, 6.44, 21.809], [0.219, 3.587, 18.477], [0.39, 8.002, 15.432], [5.178, 0.28, 18.048], [4.708, 2.21, 13.66], [8.46, 7.303, 15.39], [2.392, 3.863, 16.49], [6.812, 3.421, 16.16], [10.089, 6.049, 15.452]]}, "structure_after_r2SCAN": {"cell_angstrom": [10.5, 10.5, 31.0], "elements": "Si O Si O O O O O O Si O O Si O O O Si O O O Si O O O Si O O O O O Si O Si Si Si Si Si Si O O O O O Si Si O O O Si O O Si O Si Si O O Si O Si O O O O Si O O O O O Si O O O O Hf O O O O Hf O O Hf O Hf Hf O O O O O Hf O Hf O Hf O Hf Hf Hf O Hf O Hf O Hf O Hf O O Hf O O Hf O Hf O O O O O O Hf Hf Hf Hf O O O O Hf O O O O O O O O O Hf O O O Zr O Zr O Zr O Zr Zr Zr O O Zr O Zr O O O Zr O O O O O O O O O O O Zr O O O Zr Zr", "tags": "110101100111101110000000111110101111000111001001001010011001101110010001122221121222121211112112111212122211222112112211121112211222222211112212111111111111111111111111111111111111", "positions_angstrom": [[8.915, 3.005, 13.996], [10.589, 5.472, 17.345], [9.562, 9.841, 6.659], [3.808, 5.716, 14.483], [8.583, 8.67, 6.051], [9.449, 10.125, 16.874], [0.715, 1.311, 11.999], [3.155, 3.699, 8.214], [9.185, 4.072, 5.954], [3.46, 2.33, 12.956], [1.912, 0.139, 9.928], [0.345, 10.272, 14.083], [7.922, 8.14, 9.821], [2.905, 9.26, 7.947], [4.407, 9.688, 10.118], [6.484, 2.894, 10.674], [2.91, 9.434, 9.553], [1.441, 1.63, 7.65], [7.373, 2.01, 6.134], [2.531, 6.176, 7.664], [7.741, 3.559, 6.585], [5.068, 5.57, 7.944], [2.299, 7.861, 5.724], [6.284, 1.317, 8.405], [0.804, 1.207, 13.605], [1.378, 2.772, 9.943], [8.273, 6.721, 10.628], [8.854, 4.315, 14.947], [5.214, 9.67, 12.744], [8.574, 0.166, 7.676], [5.382, 8.995, 11.221], [7.752, 3.458, 8.241], [2.168, 6.63, 10.835], [7.186, 2.372, 9.288], [7.722, 2.137, 11.526], [7.878, 10.229, 16.584], [7.122, 0.737, 7.149], [2.515, 6.272, 6.046], [0.587, 4.054, 7.67], [1.815, 0.226, 16.768], [7.662, 2.119, 14.596], [3.136, 5.6, 10.027], [2.121, 0.061, 5.746], [1.067, 1.28, 6.081], [2.558, 5.249, 13.533], [4.037, 5.784, 5.57], [10.129, 0.573, 5.746], [0.543, 6.418, 10.795], [3.575, 5.255, 8.498], [0.416, 9.106, 7.171], [8.602, 3.182, 12.421], [7.108, 8.424, 6.75], [9.723, 7.821, 12.672], [5.492, 5.781, 6.383], [1.964, 9.177, 6.621], [6.883, 9.068, 10.639], [2.363, 8.126, 10.318], [1.657, 3.068, 8.386], [7.347, 8.009, 8.309], [1.786, 1.467, 10.804], [9.487, 8.646, 10.071], [6.373, 9.893, 6.591], [2.599, 6.458, 12.415], [2.972, 3.858, 12.852], [9.738, 7.354, 11.108], [0.985, 2.749, 5.372], [1.237, 5.369, 5.498], [8.45, 1.703, 10.117], [6.233, 7.219, 6.117], [6.572, 4.59, 6.057], [0.334, 4.105, 6.069], [1.114, 5.196, 14.195], [3.977, 1.558, 18.127], [2.494, 7.646, 23.822], [0.731, 2.712, 25.637], [4.243, 6.532, 24.109], [5.988, 5.125, 23.623], [0.852, 6.368, 21.981], [3.908, 9.019, 17.749], [7.747, -0.095, 25.574], [7.979, 7.42, 20.039], [4.239, 2.716, 25.636], [0.737, -0.097, 25.58], [4.236, 1.281, 24.111], [4.113, 6.326, 21.965], [0.743, 6.529, 24.116], [9.373, -0.279, 21.376], [7.734, 2.715, 25.633], [0.694, 1.1, 22.004], [0.85, 3.822, 21.841], [4.185, 0.717, 21.881], [6.378, 5.206, 15.954], [9.485, 3.865, 25.21], [2.827, 8.565, 20.512], [5.849, 5.313, 21.471], [2.481, -0.132, 23.625], [2.351, -0.197, 21.455], [0.643, 9.099, 21.676], [6.881, 7.104, 16.519], [2.484, 3.864, 25.21], [6.101, 0.069, 21.338], [5.986, 2.396, 23.815], [0.898, 7.685, 20.244], [4.235, 5.156, 25.577], [0.732, 1.278, 24.108], [4.249, 7.964, 25.637], [9.746, 5.04, 21.658], [9.577, 8.75, 19.778], [5.988, 3.866, 25.204], [7.742, 7.965, 25.635], [5.993, 7.648, 23.814], [4.301, 7.699, 19.278], [7.787, 1.024, 21.977], [9.486, 5.125, 23.63], [4.368, 5.133, 16.488], [1.182, 8.492, 18.313], [9.496, 9.117, 25.206], [9.496, 7.646, 23.822], [5.964, 6.883, 20.161], [4.321, 3.837, 21.558], [2.444, 3.412, 19.93], [0.747, 7.961, 25.643], [7.788, 9.906, 14.956], [1.95, 4.602, 18.142], [2.584, 4.925, 21.493], [7.738, 1.281, 24.104], [5.995, 9.114, 25.206], [7.004, 9.071, 17.381], [5.921, 7.729, 14.854], [5.99, -0.128, 23.623], [7.734, 5.157, 25.582], [7.742, 6.532, 24.11], [4.239, -0.095, 25.579], [2.484, 2.393, 23.825], [9.491, -0.129, 23.619], [2.479, 5.12, 23.627], [4.092, 4.477, 18.397], [7.59, 9.082, 21.25], [2.642, 6.374, 16.955], [5.365, 9.348, 19.774], [0.737, 5.154, 25.587], [2.494, 9.114, 25.211], [9.215, 3.611, 20.422], [9.485, 2.399, 23.817], [6.306, 4.09, 20.024], [4.672, 2.981, 19.686], [4.804, 0.407, 15.776], [9.602, 8.778, 14.418], [2.268, 6.086, 19.736], [6.11, 0.501, 13.996], [7.963, 6.426, 18.234], [3.278, 1.68, 16.242], [9.131, 4.591, 18.596], [2.371, 8.36, 16.464], [3.237, 1.675, 11.51], [5.936, 1.284, 19.729], [0.454, -0.16, 18.259], [3.142, 8.596, 14.676], [4.466, 7.626, 13.625], [4.959, 7.503, 11.631], [10.348, 2.323, 14.256], [7.931, 3.423, 17.727], [0.591, 2.406, 20.33], [9.761, 6.218, 20.01], [5.154, 6.774, 17.563], [7.254, 0.885, 12.392], [4.967, 3.129, 16.175], [1.808, 0.673, 19.716], [2.374, 1.596, 14.043], [9.76, 0.854, 19.732], [7.03, 1.04, 16.998], [7.844, 6.135, 21.826], [0.356, 3.322, 18.479], [0.563, 7.808, 15.43], [5.349, 0.06, 18.03], [4.902, 2.076, 13.554], [8.638, 7.142, 15.395], [2.526, 3.644, 16.479], [6.935, 3.251, 16.112], [10.244, 5.867, 15.467]]}, "run_times": ["melt and quench of 2 cells with the learned potential PET-MAD, 64 runs (180 atoms): 3,702 to 5,894 s each on 4 vCPUs (AMD EPYC, Intel Xeon).", "r²SCAN relaxation, 128 runs (180 atoms): 91 to 1,520 s each on 16 vCPUs (AMD EPYC, Intel Xeon).", "HSE06 single point, 4 runs (180 atoms): 464 to 622 s each on 16 vCPUs (AMD EPYC)."]}